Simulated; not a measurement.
{"formula": "Zr2CuGe", "space_group": "P2_1/m", "property": "magnetic ground state among collinear orders", "method": {"name": "r²SCAN", "program": "dft", "known_error": "On metals with no moment on V to Ni or in an f shell in our tests, it told rightly whether a magnet has a net moment or is an antiferromagnet in 4 of 7, gave moments to 7 of 18 that have no magnetic order, and made weak magnets' moments several times too large. Its competing phases and elements may have used any of our builds. Put on one zero, their energies agreed within 0.13 meV per atom in nine of ten, but about one magnetic run in fifty ended in another state."}, "notes": ["The moments are spins alone, and a site's is that within a sphere whose radius is about 0.4 of its atom's shortest bond.", "A label such as Zr1 counts that element's sites, in the structure's order."], "caution": "Some of these results are doubtful; see the notes after them.", "structure": {"cell": {"a": 5.42, "b": 3.792, "c": 7.605, "beta": 110.37}, "sites": [["Zr", "2e", 0.2091, 0.25, 0.4213], ["Zr", "2e", 0.2074, 0.25, 0.9331], ["Cu", "2e", 0.6486, 0.25, 0.7888], ["Ge", "2e", 0.6544, 0.25, 0.2899]], "relaxed_in": "r²SCAN", "starting_structure": "a calculated one from the Alexandria database"}, "values": {"magnetic_order": "ferromagnetic", "kind_of_order_is_decided_in_this_method": false, "net_moment_μB_per_formula_unit": 0.36, "magnetisation_T": 0.057, "site_moments_μB": {"Zr1": 0.04, "Zr2": 0.11, "Cu": 0.04}, "spin_polarisation_at_fermi_level_percent": -6, "list_of_orders": [{"order": "parallel spins", "energy_meV_per_magnetic_atom": -4.5}, {"order": "no moments", "energy_meV_per_magnetic_atom": 0}]}, "ground_state": {"method": "r²SCAN", "program": "dft", "energy_above_hull_meV_per_atom": 60}, "notes_on_the_results": {"notes": ["By their coarse meshes of k-points, the list's energies can be several meV off.", "The polarisation is averaged over about 0.1 eV, and is negative since it favours the minority spin.", "The magnetic order is undecided, since the lowest states are too close to rank with confidence. One of them has no moments, and the values are for another. DFT often gives a metal weak moments that the real one lacks, so this one's may not be real.", "No state is clearly lower than this one, of those found from seven collinear starts. The list's distances and energies, per magnetic atom, are from rougher runs with fewer k-points, on the structure relaxed from parallel spins. With the two compared states relaxed and with the full k-points, the best other state lies 2.6 meV per magnetic atom higher. One rougher run, whose opposed spins are slight within the atomic spheres, ended 3.5 meV per magnetic atom above parallel spins, and isn't counted among the other states. The atoms that count as magnetic here are half of the Zr."]}}